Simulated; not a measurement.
{"formula": "Cs2V2O5", "space_group": "C2/m", "property": "electric field gradients and quadrupole couplings", "method": {"name": "r²SCAN+U (U = 1 eV on V)", "program": "dft", "known_error": "In our tests on 74 crystals, none a known magnet or with a U, 83 quadrupole couplings lay typically 10% from the measured ones, but small ones can be far off, and in four salts with nearly degenerate d orbitals Fe's Mössbauer splittings were mostly 1.6 to 3 times too large."}, "notes": ["The gradients are for atoms at rest. Vzz is the tensor's principal value of largest size. A coupling is the size of eQVzz/h, for the isotope's tabulated quadrupole moment Q (Stone, IAEA, INDC(NDS)-0833, 2021). A site's number counts its element's sites in the structure's order.", "The gradients are those of the magnetic state, whose order, uneven filling of the orbitals or slight distortion can give a site a gradient or an asymmetry that the structure's symmetry forbids. Where it makes a site's atoms differ, the largest is given. An NQR line leaves out the hyperfine field of that order, which would split it.", "The remaining notes are on the crystal's structure and ground state.", "r²SCAN+U can choose the wrong magnetic order, or give one to a crystal that really has none.", "A U can give moments to a compound with one d electron that really has none, as it does the metal SrVO₃, and VO₂, whose ions really pair."], "caution": "The crystal's structure or ground state is in some doubt; see the notes after the results.", "values": {"sites": {"Cs": {"Vzz_1e21_V_per_m2": 9.03, "asymmetry": 0.63, "isotope": "133Cs", "quadrupole_coupling_size_MHz": 0.749, "highest_NQR_line_MHz": 0.154}, "V": {"Vzz_1e21_V_per_m2": 8.67, "asymmetry": 0.62, "Vzz_axis": "towards a neighbouring O", "isotope": "51V", "quadrupole_coupling_size_MHz": 10.9, "highest_NQR_line_MHz": 2.24}, "O1": {"Vzz_1e21_V_per_m2": -6.3, "asymmetry": 0.57, "isotope": "17O", "quadrupole_coupling_size_MHz": 3.9, "highest_NQR_line_MHz": 1.11}, "O2": {"Vzz_1e21_V_per_m2": -0.46, "asymmetry": 0.23, "isotope": "17O", "quadrupole_coupling_size_MHz": 0.283, "highest_NQR_line_MHz": 0.084}, "O3": {"Vzz_1e21_V_per_m2": -2.38, "asymmetry": 0.76, "isotope": "17O", "quadrupole_coupling_size_MHz": 1.47, "highest_NQR_line_MHz": 0.406}}}, "structure": {"cell": {"a": 11.048, "b": 3.883, "c": 7.513, "beta": 102.24}, "sites": [["Cs", "4i", 0.3995, 0, 0.6647], ["V", "4i", 0.1482, 0, 0.9143], ["O", "2a", 0, 0, 0], ["O", "4i", 0.1233, 0, 0.6879], ["O", "4i", 0.3211, 0, 0.0274]], "relaxed_in": "r²SCAN+U (U = 1 eV on V)", "starting_structure": "a calculated one from the Open Quantum Materials Database"}, "ground_state": {"method": "r²SCAN+U", "program": "dft", "energy_above_hull_meV_per_atom": 44, "magnetic_order": "antiferromagnetic"}, "notes_on_the_results": {"notes": ["By Löwdin's projections, V's d orbitals hold 3.27 electrons, and dxy + dx²−y² − (dxz + dyz)/2 − dz² is +0.44, with z along the axis of Vzz. These counts move charge from anions to cations, so they compare only between sites with like neighbours, and to about 0.03 electron. A positive imbalance makes Vzz more positive, but uneven p orbitals, which aren't counted, often outweigh it.", "The remaining notes are on the crystal's structure and ground state.", "The electrons with a U may settle in several states, and this is the lowest that a search found in this cell."]}, "run_times": {"this_property": ["r²SCAN+U single point with electric field gradients (18 atoms, 120 k-points, spin-polarised): 56 s on 16 vCPUs (Intel Xeon).", "r²SCAN+U single point (18 atoms, 120 k-points, spin-polarised): 90 s on 16 vCPUs (Intel Xeon).", "Together these used 39 vCPU-minutes."]}}